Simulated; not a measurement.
{"formula": "Na2MnCl4", "space_group": "Pbam", "property": "effective masses", "method": {"name": "r²SCAN+U without spin–orbit coupling or phonons, as the bare bands' conductivity masses, averaged over each edge's carriers at 300 K", "program": "The DFT code and BoltzTraP2 26.3.1"}, "notes": ["A carrier's mass is the harmonic mean over directions.", "The distance to the next band is the least at one k-point, among the states within 0.1 eV of the edge.", "The moments are held in their order, which a real crystal may have lost at 300 K. Another order, even of nearly the same energy, can halve or double a heavy mass.", "Values are capped at 50 mₑ. A heavier mass is only rough, and the interpolation's noise can make it far too light.", "These masses can depend strongly on the U, and with the same U two codes differed by a quarter in one of our tests. Real carriers in such a crystal may hop as small polarons, which are left out.", "Coordinates of k are in the reciprocal axes of the conventional cell.", "The remaining notes are on the crystal's structure and ground state.", "A real form can lie above another if it is made at high pressure or temperature. DFT can also misrank two forms, as r²SCAN puts rutile above anatase, and hcp Co above bcc.", "In our tests on five chlorides and bromides, the gap in r²SCAN with a U was up to 1.5 eV too narrow.", "r²SCAN+U can choose the wrong magnetic order, or give one to a crystal that really has none."], "caution": "Some of these results are doubtful; see the notes after them.", "values": {"electron_mass_mₑ": 2.5, "electron_masses_by_direction_mₑ": {"along c": 0.86, "along a": 46, "along b": "over 50"}, "electron_density_of_states_mass_mₑ": 4.5, "effective_density_of_conduction_states_at_300_K_per_cm3": 2.4e+20, "conduction_bottom_at": "Γ", "distance_to_the_next_conduction_band_of_its_spin_eV": 0.31, "hole_mass_mₑ": 13, "hole_masses_by_direction_mₑ": {"along a": 8.4, "along c": 12, "along b": 28}, "hole_density_of_states_mass_mₑ": 15, "effective_density_of_valence_states_at_300_K_per_cm3": 1.5e+21, "valence_top_at": "near k = (0.5, 0.5, 0.25)", "distance_to_the_next_valence_band_of_its_spin_eV": 0.0}, "structure": {"cell": {"a": 6.918, "b": 11.899, "c": 3.845}, "sites": [["Na", "4g", 0.086, 0.319, 0], ["Mn", "2b", 0, 0, 0.5], ["Cl", "4g", 0.2405, 0.044, 0], ["Cl", "4h", 0.1223, 0.8018, 0.5]], "relaxed_in": "r²SCAN+U (U = 1.7 eV on Mn)", "starting_structure": "a measured one from the Crystallography Open Database"}, "ground_state": {"method": "r²SCAN+U", "program": "dft", "energy_above_hull_meV_per_atom": 8, "magnetic_order": "antiferromagnetic", "kind_of_order_is_decided_in_this_method": false}, "notes_on_the_results": {"notes": ["Electrons, whose edge lies at Γ: 0.86 mₑ along c, 45.7 along a and 220 along b, with a harmonic mean of 2.53. Their density-of-states mass, with all bands and valleys, is 4.49 mₑ. At the edge's own wavevector, the next band of its spin lies 0.31 eV higher. Among the states within 0.1 eV of the edge, that vertical distance is no smaller.", "The remaining notes are on the crystal's structure and ground state.", "The crystal lies 8 meV per atom above another structure of this formula, one from Alexandria in space group Cmmm.", "The magnetic order is undecided, since the lowest states are too close to rank with confidence.", "The gap depends on the order: in r²SCAN+U and on the same k-points, another state, with a net moment of 5.0 μB per formula unit, has a gap that is 0.11 eV narrower."], "on_the_method": {"known_error": "We have no test on magnets or on bands as narrow as its holes', whose masses depend strongly on the functional and the U, and whose real carriers often hop as small polarons."}}, "run_times": {"this_property": ["r²SCAN+U single point with band energies, 6 runs (14 atoms, 120 k-points, spin-polarised): from 13 s (bands at 1 k-point) to 45 s (bands at 320 k-points) on 16 vCPUs (AMD EPYC), summing to 2.9 min.", "BoltzTraP2, band interpolation and Boltzmann transport (14 atoms, 10 bands, 515 irreducible k-points): 7 s on 4 vCPUs (AMD EPYC).", "Together these used 47 vCPU-minutes."]}}